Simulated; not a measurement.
{"formula": "PbTcO4Cl", "space_group": "C2/m", "property": "band gap", "method": {"name": "HSE06, without phonons or spin–orbit coupling, but for the values that name the coupling", "program": "dft", "known_error": "In our tests on 25 oxides of early transition metals to which it gave 2 to 4 eV, HSE06 missed the measured gap, mostly an edge of absorption, by 0.4 eV on average, and was usually too wide."}, "notes": ["HSE06's band edges were sought on its k-mesh, at points where the ground state's bands lie at or near their edges, and where its own levels pointed to a narrower gap. So a place that symmetry doesn't fix is usually taken from those bands, and is only rough.", "The change that spin–orbit coupling makes to the gap is from HSE06 made self-consistent with it.", "In our tests on five halides of Tl or Pb, HSE06's gap with the coupling was 0.4 to 1.0 eV narrower than the measured one.", "Coordinates of k are in the reciprocal axes of the conventional cell."], "caution": "The crystal's structure or ground state is in some doubt; see the notes after the results.", "structure": {"cell": {"a": 10.543, "b": 7.731, "c": 7.175, "beta": 104.33}, "sites": [["Pb", "4i", 0.2007, 0, 0.124], ["Tc", "4i", 0.364, 0, 0.7303], ["O", "4i", 0.272, 0, 0.4986], ["O", "4i", 0.4748, 0, 0.2679], ["O", "8j", 0.171, 0.322, 0.1454], ["Cl", "4i", 0.0268, 0, 0.7614]], "relaxed_in": "r²SCAN+rVV10", "starting_structure": "a calculated one from the Alexandria database"}, "values": {"band_gap_eV": 3.08, "gap_type": "indirect", "valence_top_at": "near k = (0.45, 0.04, 0.12)", "conduction_bottom_at": "zone-boundary point k = (1, 0, −0.5)", "least_direct_gap_eV": 3.22, "least_direct_gap_at": "near k = (0.55, 0, 0.19)", "band_gap_with_spin_orbit_eV": 3.05, "least_direct_gap_with_spin_orbit_eV": 3.19}, "ground_state": {"method": "r²SCAN+rVV10", "program": "dft", "energy_above_hull_meV_per_atom": 49, "band_gap_eV": 2.42, "band_gap_with_spin_orbit_eV": 2.41, "magnetic_order": "none"}, "notes_on_the_results": {"notes": ["The remaining notes are on the crystal's structure and ground state.", "The crystal lies 49 meV per atom above another structure of this formula, one built by analogy with a form of PbReO₄Cl, in space group Pmn2_1."]}, "run_times": {"this_property": ["HSE06 single point with band energies, 2 runs (14 atoms): 12 s (18 k-points, bands at 3 k-points) and 26 s (30 k-points, bands at 6 k-points) on 16 vCPUs (Intel Xeon).", "HSE06+SOC single point with band energies (14 atoms, 18 k-points, bands at 3 k-points): 1.8 min on 16 vCPUs (Intel Xeon).", "Together these used 39 vCPU-minutes."]}}